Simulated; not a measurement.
{"formula": "Na14LiBa14N6", "space_group": "Fm-3m", "property": "orbital make-up of the electronic states", "method": {"name": "r²SCAN, with Löwdin's projections of the states", "program": "our DFT code", "known_error": "In our tests on 61 crystals, our DFT code and VASP agreed within 0.05 eV on a centre and 1 point on a share nine times in ten, but another choice of orbitals often changes a share by 10 to 60% of itself, and typically moves a centre by 0.1 eV, or by 0.3 for an early metal's d and 0.7 for a metal's p."}, "notes": ["Our DFT code projects the states on free atoms' orbitals, made orthogonal by Löwdin's method, and our own script averages over energy, so counts and shares are approximate.", "A shell's centre is the mean energy of the middle 80% of its filled states, over all its element's atoms, and its marks are the means around their 10% and 90% points. Its count includes its share of the bonds, so a formally empty shell has one too.", "What a shell has below the lowest energy that is counted, as in the 2s bands of N, O and F, is left out, so its count can be short.", "Energies are from the Fermi level, and states are counted down to −12 eV, or −17 for Ba 5p. A shell may have gaps between its marks, so its centre is a mean and needn't be a level. Weight in a distant band can pull a mark far out, and the centre too.", "Densities of states are of both spins, and are converged to about 5%, except beside narrow peaks and in dips. Those at the Fermi level are averaged over about 0.1 eV, so beside a steep edge they take in its tail.", "The empty d shell of Ba is projected on for the shares, and not for the counts.", "The d shell of Ba is wide enough to take in part of the neighbours' states, so its weight at the Fermi level can be too high.", "These states are calculated without spin–orbit coupling, which would split Ba 5p."], "caution": "Some of these results are doubtful; see the notes after them.", "values": {"filled_shells": {"Ba 5p": {"electrons_per_atom": 6.0, "centre_eV": -13.98, "lower_mark_eV": -14.9, "upper_mark_eV": -12.7}, "N 2p": {"electrons_per_atom": 4.7, "centre_eV": -1.95, "lower_mark_eV": -2.4, "upper_mark_eV": -1.5}}, "states_at_the_fermi_level_per_eV_per_atom": 0.53, "mean_states_per_eV_per_atom_in_ranges_from_the_fermi_level": {"−1.5 to 0 eV": 0.39, "−0.3 to 0 eV": 0.37, "0 to 0.3 eV": 0.51, "0 to 1.5 eV": 0.79}, "shares_at_the_fermi_level_percent": {"Ba 5d": 31, "N 2p": 4, "the rest": 65}, "states_at_the_fermi_level_per_eV_per_atom_of_its_element": {"Ba 5d": 0.41, "N 2p": 0.12}}, "structure": {"cell": {"a": 17.907}, "sites": [["Na", "24d", 0, 0.25, 0.25], ["Na", "32f", 0.3272, 0.3272, 0.3272], ["Li", "4a", 0, 0, 0], ["Ba", "24e", 0.2832, 0, 0], ["Ba", "32f", 0.1019, 0.1019, 0.1019], ["N", "24e", 0.1464, 0, 0]], "relaxed_in": "r²SCAN", "starting_structure": "a calculated one from the Materials Project"}, "ground_state": {"method": "r²SCAN", "program": "our DFT code", "energy_above_hull_meV_per_atom": 0, "magnetic_order": "none"}, "notes_on_the_results": {"notes": ["Within 1.5 eV of the Fermi level the density of states, per eV and atom and averaged over about 0.1 eV, is highest (1.27) at +0.95 eV. Within 1.5 eV of the Fermi level it is lowest (0.29) at −0.95 eV.", "The rest of the states lies in shells that aren't named, such as most elements' outer s, or in no orbital, as between the atoms. At the Fermi level it is so large that the named shells are a poor description. Most metals' empty p shells aren't projected on, so their neighbours' counts and shares take in part of that weight."]}, "run_times": {"this_property": ["Our DFT code, r²SCAN single point with density of states, 2 runs (35 atoms, 4×4×4 k-mesh, 7×7×7 k-mesh for the density of states): 83 to 98 s each on 16 vCPUs (AMD EPYC).", "Of these, the runs added for the analysis of the shells (methods run: r²SCAN) used 22 vCPU-minutes.", "Of these, the runs added for the analysis of the Fermi level (methods run: r²SCAN) used 26 vCPU-minutes.", "A calculation may also rest on runs that weren't added for it."]}}